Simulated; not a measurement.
{"formula": "NaAl(CO3)(OH)2", "space_group": "Imma", "property": "spin–orbit splittings at the band edges", "method": {"name": "r²SCAN with spin–orbit coupling", "program": "dft", "known_error": "In our tests on 11 semiconductors with no atom heavier than tellurium, r²SCAN's split-off energies were typically 5% under the measured ones (in Carrier and Wei, arXiv:cond-mat/0403409), while its gaps are usually too narrow, and its spin splittings have had only one test against measurement (Sakano et al., arXiv:1205.3005)."}, "notes": ["The bands, and so the gap, were made self-consistent with spin–orbit coupling, with no atom moved.", "The crystal has an inversion, which with time reversal keeps every level twofold, so no band's spins are split.", "Coordinates of k are in the reciprocal axes of the conventional cell.", "The remaining notes are on the crystal's structure and ground state.", "The gap in r²SCAN is typically 20 to 30% too narrow, by our tests."], "values": {"r²SCAN_gap_without_the_coupling_eV": 5.81, "r²SCAN_gap_with_the_coupling_eV": 5.81, "valence_top_at": "near k = (0, 0, 0.75)", "conduction_bottom_at": "Γ", "valence_spin_splitting_meV": 0, "valence_spin_splitting_coefficient_α_eV_Å": 0, "conduction_spin_splitting_meV": 0, "conduction_spin_splitting_coefficient_α_eV_Å": 0}, "structure": {"cell": {"a": 5.578, "b": 6.729, "c": 10.381}, "sites": [["Na", "4a", 0, 0, 0], ["Al", "4c", 0.25, 0.25, 0.25], ["H", "8h", 0, 0.0503, 0.72], ["C", "4e", 0, 0.25, 0.4982], ["O", "4e", 0, 0.25, 0.6192], ["O", "8h", 0, 0.0676, 0.2246], ["O", "8i", 0.2018, 0.25, 0.4351]], "relaxed_in": "r²SCAN", "starting_structure": "a measured one from the Crystallography Open Database"}, "ground_state": {"method": "r²SCAN", "program": "dft", "energy_above_hull_meV_per_atom": 0, "magnetic_order": "none"}, "notes_on_the_results": {"notes": ["Without the coupling, neither edge is a threefold level that lies clear of the other bands, so no split-off energy is given."]}, "run_times": {"this_property": ["r²SCAN+SOC single point with band energies (20 atoms, 48 k-points, with a search for the band edges over many further k-points): 8 s on 16 vCPUs (AMD EPYC)."]}}